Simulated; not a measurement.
{"formula": "Ca4MgSi2N6", "space_group": "Fddd", "property": "point defect", "of": {"defect": "Si vacancy"}, "method": {"name": "HSE06 supercell at one k-point, with the atoms held where r²SCAN left them after a search in PBEsol, and corrected for its size", "program": "VASP 6.6.1, with our DFT code for the band gap and the permittivities, and pydefect 0.10.1 for the correction", "known_error": "This sort of defect wasn't checked systematically, but donors' levels deeper than 0.1 eV were 0.3 eV from measured ones on average, and anion vacancies' 0.5 eV; it binds localised holes less deeply than our study in r²SCAN, by up to 2 eV in the widest gaps."}, "notes": ["Charges from +2 to −4 were calculated, in a supercell of 78 atoms whose images lie 9.6 Å apart. There, at one mean-value k-point, away from Γ, VASP relaxed 52 defect structures with PBEsol, and then, with r²SCAN, the best at each charge that the defect held. A relaxation stops, often at its first step in the second functional, once it is predicted to gain under 4 meV more in the first or 8 meV in the second, and that gain is counted. One that runs out of steps may have up to 50 meV left. The size correction (after Kumagai and Oba) uses a static permittivity of 13 to 35 by axis.", "At a charge of −2 or above, the vacancy's holes can bond the anions around it in many ways. So further starting structures brought those anions together, or moved one towards the empty site. The most promising new structures, if any, were also relaxed in r²SCAN, and count where it finds them clearly lower. A still lower one isn't ruled out.", "Only the nearest neighbours are listed, so longer bonds may be left out.", "The remaining notes are on the crystal's structure and ground state.", "The gap in r²SCAN is typically 20 to 30% too narrow, by our tests."], "caution": "Some of these results are doubtful; see the notes after them.", "values": {"host_band_gap_eV": 3.65, "stable_charges": [2, 1, 0, -1, -2, -4], "transition_levels": [{"charges": "+2/+1", "above_valence_band_eV": 1.24, "below_conduction_band_eV": 2.41}, {"charges": "+1/0", "above_valence_band_eV": 1.64, "below_conduction_band_eV": 2.0}, {"charges": "0/-1", "above_valence_band_eV": 2.12, "below_conduction_band_eV": 1.53}, {"charges": "-1/-2", "above_valence_band_eV": 2.13, "below_conduction_band_eV": 1.52}, {"charges": "-2/-4", "above_valence_band_eV": 2.36, "below_conduction_band_eV": 1.28}]}, "structure": {"origin_choice": 2, "cell": {"a": 7.559, "b": 9.624, "c": 19.273}, "sites": [["Ca", "16g", 0.125, 0.125, 0.2876], ["Ca", "16g", 0.125, 0.125, 0.4729], ["Mg", "8a", 0.125, 0.125, 0.125], ["Si", "16e", 0.4682, 0.125, 0.125], ["N", "16f", 0.125, 0.4852, 0.125], ["N", "32h", 0.0884, 0.371, 0.4481]], "relaxed_in": "r²SCAN", "starting_structure": "a guess, made by putting other elements into another crystal's structure, and relaxing or resizing it with learned potentials"}, "ground_state": {"method": "r²SCAN", "program": "our DFT code", "energy_above_hull_meV_per_atom": 0, "magnetic_order": "none"}, "notes_on_the_results": {"notes": ["VASP then ran HSE06 on eight of the defect's structures and on the perfect cell, with the atoms held. Those are the states that were stable in r²SCAN or might become so, and the hybrid hasn't tested any other charge. The valence-band top is the perfect cell's highest level, moved by r²SCAN's step from its k-point to the true top, and the gap of 3.6 eV is HSE06's by our DFT code.", "As the Fermi level rises through the gap, the defect's charge goes from +2 to +1, then 0, then −1, then −2, then −4. (+2/+1) lies 1.24 eV above the valence-band top and 2.41 eV below the conduction-band bottom. (+1/0) lies 1.64 eV above the valence-band top and 2.00 eV below the conduction-band bottom. (0/−1) lies 2.12 eV above the valence-band top and 1.53 eV below the conduction-band bottom. (−1/−2) lies 2.13 eV above the valence-band top and 1.52 eV below the conduction-band bottom. (−2/−4) lies 2.36 eV above the valence-band top and 1.28 eV below the conduction-band bottom. It takes more than one electron at once (negative U), and there the charge −3 lies 0.14 eV higher.", "Counting from the valence-band top, the study from r²SCAN's energies, in the same gap, has (+2/+1) at 1.21 eV; (+1/0) at 1.58 eV; (0/−1) at 1.94 eV; (−1/−2) at 2.11 eV; (−2/−3) at 2.19 eV; (−3/−4) at 2.35 eV. That study's energy at a charge of −3 isn't plain r²SCAN's, whose self-interaction tends to spread a carrier. The trapped hole's energy is taken from its orbital, as calculated in the same structure without that carrier.", "At a charge of −4, its 4 nearest N (at first 1.72 to 1.79 Å away) move about 0.3 Å outwards. At a charge of −2, one N atom nearby moves 1.2 Å, and then has 1 N at 1.52 Å and 1 Si at 1.81 Å, while one other N atom moves 0.8 Å away from the site. At a charge of −1, with one unpaired electron and 79% of the atoms' spin on two N, one N atom nearby moves 1.2 Å, and then has 1 N at 1.40 Å, while one other N atom moves 0.8 Å away from the site. At a charge of 0, one N atom nearby moves 1.4 Å, into the empty site, and then has 2 N at 1.52 Å, while one other N atom moves 0.8 Å away from the site. At a charge of +1, with one unpaired electron and 52% of the atoms' spin on one N, one N atom nearby moves 1.5 Å, into the empty site, and then has 2 N at 1.41 Å, while one other N atom moves 0.8 Å away from the site.", "At a charge of +2, HSE06 leaves a force of 0.9 eV/Å, net of any in the perfect cell, on an atom, so that state might gain up to some tenths of an eV by relaxing. With self-interaction taken out, the study in r²SCAN traps a hole 2.35 eV from the valence-band top, at a charge of −3. Methods can differ by half an eV or more on such a carrier, even on one structure.", "The charge −1 is stable by only 0.01 eV, which is within this method's error, so it may not be stable at all. HSE06 often makes so wide a gap too narrow, by a few tenths of an eV or, in the widest, by over 2 eV, so levels may lie further from one edge or both than is given, and one just inside the true gap may be missed."]}, "run_times": {"this_property": ["Our DFT code, r²SCAN single point (26 atoms, 32 k-points): 11 s on 4 vCPUs (AMD EPYC).", "Our DFT code, HSE06 single point with band energies (26 atoms, 3×3×3 k-mesh, bands at 4 k-points): 97 s on 16 vCPUs (AMD EPYC).", "Our DFT code, r²SCAN single point with band energies (26 atoms, 63 k-points, bands at 4 k-points): 18 s on 4 vCPUs (AMD EPYC).", "Our DFT code, r²SCAN DFPT Γ-point phonons, permittivity and Born charges with their ground state (26 atoms, 32 k-points, further k-points of its own for the field's response): 43 s on 16 vCPUs (AMD EPYC).", "pydefect, finite-size charge corrections, 58 runs: 2 to 5 s each on 4 vCPUs, summing to 2.7 min.", "Its runs, timed or not, include those on the perfect crystal, and the semilocal search for the defect's structures."]}}